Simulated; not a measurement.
{"formula": "Ba2Cu2RhO6", "space_group": "C2/m", "property": "relaxed structure and formation energy", "method": {"name": "r²SCAN+U (U = 3 eV on Cu)", "program": "dft", "known_error": "On oxides, oxysalts and halides of mono- and divalent Cu in our tests, each left out of the fit of its elements' energies, it missed measured formation enthalpies by 0.02 eV per atom on average. Its competing phases and elements may have used any of our builds. Put on one zero, their energies agreed within 0.13 meV per atom in nine of ten, but about one magnetic run in fifty ended in another state."}, "notes": ["A learned potential took the relaxation's first steps, and DFT finished it. No distortion of lower symmetry was looked for, except any that an order of spins or orbitals brings, so the crystal may be unstable against one.", "The hull is built from a list of measured and predicted phases of these elements, in the same method. Most of those were relaxed by a learned potential and then loosely by DFT, which in a few left the potential's cell as it was.", "The energies of the metals with a U, and of O₂, F₂ and Cl₂, each have a shift that is fitted to measured formation enthalpies.", "A label such as O1 counts that element's sites, in the structure's order.", "The formation energy is relative to bcc Ba, Cu's fitted energy, fcc Rh and O₂'s fitted energy.", "Our list of phases has no other structure of this formula, so none was compared.", "The calculation leaves out spin–orbit coupling, which is strong on Rh, and can change or remove the moments, and with them the order and any gap.", "r²SCAN+U can choose the wrong magnetic order, or give one to a crystal that really has none.", "Where Cu is beyond divalent, the gap and the moments can be false: r²SCAN with a U gave both to LaCuO₃, whose films are paramagnetic metals (Wang et al., arXiv:2504.07369, 2025).", "With a U, an order of the d orbitals can distort a crystal far more than it really does."], "caution": "Some of these results are doubtful; see the notes after them.", "values": {"formation_energy_eV_per_atom": -1.63, "energy_above_hull_meV_per_atom": 107, "band_gap_eV": 0.11, "gap_is_direct": false, "least_direct_gap_eV": 0.25, "density_g_per_cm3": 6.39, "volume_Å3_per_atom": 14.2, "magnetic_order": "ferromagnetic", "kind_of_order_is_decided_in_this_method": false, "net_moment_μB_per_formula_unit": 3.0, "dimensions_of_bonding": 3, "is_polar": false, "nearest_neighbours_Å": {"Cu–O": 1.84, "Rh–O": 1.96, "Ba–O": 2.66}, "neighbours": {"Ba": "10 O at 2.66 to 3.36 Å and 4 Cu (1 at 3.03, 2 at 3.36 and 1 at 3.41 Å) [2 more O at 3.80 Å]", "Cu": "3 O (1 at 1.84 and 2 at 1.86 Å) and 1 Cu at 2.84 Å [CuO₃ trigonal plane]", "Rh": "6 O (2 at 1.96 and 4 at 2.01 Å) [RhO₆ octahedron, angles 84 to 96°]", "O1": "1 Cu at 1.84 Å, 1 Rh at 1.96 Å (Cu–O–Rh 175°) and 4 Ba (1 at 2.81, 2 at 3.04 and 1 at 3.36 Å)", "O2": "1 Cu at 1.86 Å, 1 Rh at 2.01 Å (Cu–O–Rh 128°) and 3 Ba (1 at 2.66, 1 at 2.81 and 1 at 3.06 Å)"}, "shortest_distances_of_other_pairs_Å": {"Cu–Rh": 3.47, "Ba–Rh": 3.61, "Ba–Ba": 3.84}, "lowest_mixture_of_other_formulas": [{"formula": "Ba6Rh5O16", "space_group": "Cmce", "share_of_atoms": 0.491, "formation_energy_eV_per_atom": -2.042, "structure_is_by_analogy": true}, {"formula": "BaCuO2", "space_group": "Cmcm", "share_of_atoms": 0.291, "formation_energy_eV_per_atom": -1.914, "structure_is_from": "the Materials Project"}, {"formula": "CuO", "space_group": "C2/c", "share_of_atoms": 0.218, "formation_energy_eV_per_atom": -0.813, "structure_is_from": "the Materials Project"}], "energy_above_that_mixture_meV_per_atom": 107}, "structure": {"cell": {"a": 10.13, "b": 5.735, "c": 6.166, "beta": 119.29}, "sites": [["Ba", "4i", 0.2171, 0, 0.6786], ["Cu", "4i", 0.4237, 0, 0.2364], ["Rh", "2a", 0, 0, 0], ["O", "4i", 0.2205, 0, 0.1368], ["O", "8j", 0.0359, 0.2342, 0.2666]], "relaxed_in": "r²SCAN+U (U = 3 eV on Cu)", "before_relaxation": {"source": "a calculated one from the Alexandria database", "space_group": "R-3m", "cell": {"a": 5.901, "c": 16.114}, "sites": [["Ba", "6c", 0, 0, 0.2212], ["Cu", "6c", 0, 0, 0.412], ["Rh", "3a", 0, 0, 0], ["O", "18h", 0.1524, 0.8476, 0.08]]}}, "notes_on_the_results": {"notes": ["The crystal's relaxation moved far from the starting structure.", "The crystal's relaxation began in space group R-3m with 11 atoms in the primitive cell, and didn't keep that symmetry.", "Through its 10 O, Ba shares faces with 3 Ba and 2 Rh, edges with 2 Ba, 3 Cu and 2 Rh, and corners with 8 Ba and 4 Cu. Through its 3 O, Cu shares edges with 3 Ba, and corners with 4 Ba and 3 Rh. Through its 6 O, Rh shares faces with 4 Ba, edges with 4 Ba, and corners with 6 Cu.", "The magnetic order is undecided, since the lowest states are too close to rank with confidence.", "The gap depends on the order: in r²SCAN+U and on the same k-points, another state, with opposed spins and no net moment, has a gap that is 0.16 eV wider.", "Occupations of the d shells' natural orbitals, out of 1 for each spin, with U = 3 eV on Cu: Cu, majority 1.00 × 2, 0.99 × 2, 0.97 and minority 0.99 × 2, 0.97, 0.96, 0.59.", "The electrons with a U may settle in several states, and this is the lowest that a search found in this cell. The orbitals with a U have less symmetry than the starting structure, and the atoms were free to follow.", "The band gap is indirect, from the zone-boundary point k = (0.5, 0.5, 0) to the zone-boundary point k = (1, 0, 0). Both edges of the gap belong to the minority spin. The least direct gap within one spin lies at the zone-boundary point k = (0.5, 0.5, 0). Here k is in the reciprocal axes of the conventional cell.", "The crystal has moments on Rh, which has no U, and in our tests on such compounds so narrow a gap in r²SCAN+U was typically a seventh of HSE06's."]}, "run_times": {"relaxation_and_ground_state": ["The learned potential PET-MAD, first guess at the structure, which DFT may not use (11 atoms): 13 s on 4 vCPUs (AMD EPYC).", "r²SCAN+U single point (11 atoms, 4×4×4 k-mesh, spin-polarised): 18 s on 4 vCPUs (AMD EPYC).", "r²SCAN+U search for the lowest filling of the orbitals, 3 runs (11 atoms, 16 k-points, spin-polarised, light settings): 9 to 62 s each on 4 vCPUs (AMD EPYC), summing to 2.1 min.", "r²SCAN+U single point, 14 runs (11 atoms): from 8 s (100 k-points, light settings) to 24 s (4×4×4 k-mesh, spin-polarised) on 4 vCPUs, summing to 3.4 min.", "r²SCAN+U single point, 16 runs (spin-polarised): from 8 s (22 atoms, 50 k-points, light settings) to 80 s (44 atoms, 72 k-points) on 16 vCPUs (AMD EPYC), summing to 5.1 min.", "r²SCAN+U relaxation, 4 runs (spin-polarised): from 17 s (11 atoms, 120 k-points, 2 steps) to 4.0 min (44 atoms, 72 k-points, 8 steps) on 16 vCPUs (AMD EPYC), summing to 5.8 min.", "r²SCAN+U single point with band energies, 2 runs (11 atoms, 288 k-points, spin-polarised): 22 s (bands at 28 k-points) and 36 s (bands at 227 k-points) on 16 vCPUs (AMD EPYC).", "Together these used 3.5 vCPU-hours."]}}